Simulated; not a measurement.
{"formula": "V3Co", "space_group": "Pm-3n", "property": "relaxed structure and formation energy", "method": {"name": "r²SCAN", "program": "dft", "known_error": "On alloys and other crystals with few anions or none in our tests, it missed measured formation enthalpies by 0.05 eV per atom and volumes by 1.5% on average."}, "notes": ["A learned potential took the relaxation's first steps, and DFT finished it. No distortion of lower symmetry was looked for, except any that an order of spins or orbitals brings, so the crystal may be unstable against one.", "The hull is built from a list of measured and predicted phases of these elements, in the same method. Most of those were relaxed by a learned potential and then loosely by DFT, which in a few left the potential's cell as it was.", "In our tests the cohesive energies of 22 transition metals missed by 0.4 eV per atom on average, and a compound carries its elements' errors in proportion.", "The states at the Fermi level are averaged over about 0.1 eV.", "The formation energy is relative to bcc V and ferromagnetic fcc Co (lower in r²SCAN than its usual form).", "r²SCAN puts the magnetic metals Cr, Fe and Co too low in energy beside many of their compounds, so one that has been made can seem unstable, most of all where that element is among its competing phases. In our tests, the formation energies of CoSb, Co₂P, Zr₂Co, HfCo₂, FeGe, FeSi and Cr₃Si lay about 0.1 to 0.2 eV per atom above measured ones, but those of Pt's alloys with Cr or Fe (CrPt₃, FePt, FePt₃ and Fe₃Pt) lay about as far below."], "values": {"formation_energy_eV_per_atom": -0.16, "energy_above_hull_meV_per_atom": 0, "cohesive_energy_eV_per_atom": 4.85, "band_gap_eV": 0.0, "states_at_fermi_level_per_eV_per_atom": 0.5, "unenhanced_sommerfeld_coefficient_mJ_per_K2_per_mol_of_atoms": 1.18, "density_g_per_cm3": 7.15, "volume_Å3_per_atom": 12.29, "magnetic_order": "none", "dimensions_of_bonding": 3, "is_polar": false, "nearest_neighbours_Å": {"V–V": 2.31, "V–Co": 2.58}, "neighbours": {"V": "10 V (2 at 2.31 and 8 at 2.83 Å) and 4 Co at 2.58 Å", "Co": "12 V at 2.58 Å [icosahedron]"}, "shortest_distances_of_other_pairs_Å": {"Co–Co": 4.0}, "lowest_mixture_of_other_formulas": [{"formula": "V5Co", "space_group": "Cmmm", "share_of_atoms": 0.5, "formation_energy_eV_per_atom": -0.084, "structure_is_from": "Alexandria"}, {"formula": "V2Co", "space_group": "P4_2/mnm", "share_of_atoms": 0.5, "formation_energy_eV_per_atom": -0.131, "structure_is_from": "OQMD"}], "energy_above_that_mixture_meV_per_atom": -52}, "structure": {"cell": {"a": 4.616}, "sites": [["V", "6c", 0.25, 0, 0.5], ["Co", "2a", 0, 0, 0]], "relaxed_in": "r²SCAN", "before_relaxation": {"source": "a calculated one from the Materials Project", "space_group": "Pm-3n", "cell": {"a": 4.621}, "sites": [["V", "6c", 0.25, 0, 0.5], ["Co", "2a", 0, 0, 0]]}}, "notes_on_the_results": {"notes": ["Learned potentials relaxed some other structures of this formula and put them higher, and DFT didn't calculate them. The nearest are in space groups Fm-3m and P6_3/mmc, and are estimated to lie about 70 and 175 meV per atom higher.", "The relaxed crystal is itself among the listed phases, one from the Materials Project, and the Materials Project or the COD lists a sample in its space group.", "No lower state came from starting with parallel or opposed spins."]}, "run_times": {"relaxation_and_ground_state": ["r²SCAN single point, 13 runs: from 5 s (8 atoms, 500 k-points, light settings) to 5.1 min (16 atoms, 250 k-points, spin-polarised, light settings) on 4 vCPUs (Intel Xeon), summing to 15 min.", "r²SCAN single point, 3 runs (16 atoms, spin-polarised, light settings): from 46 s to 3.5 min (both of those: 250 k-points) on 16 vCPUs (Intel Xeon), summing to 5.0 min.", "r²SCAN relaxation (8 atoms, 500 k-points, 4 steps): 26 s on 4 vCPUs (Intel Xeon).", "r²SCAN single point with band energies (8 atoms, 500 k-points, bands at 91 k-points): 17 s on 4 vCPUs (Intel Xeon).", "Together these used 2.4 vCPU-hours."]}}